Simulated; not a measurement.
{"fragment": "TaCpN", "formula": "TaC5H5N", "abbreviations": {"Cp": "cyclopentadienyl, C5H5"}, "face": "ε-TaN(10-11)", "about": "Part of a network of reactions for the thermal atomic layer deposition of TaN on itself. The slab was cut from the crystal at rev-vdW-DF2's lattice (a = 5.210, c = 2.913 Å), and is 9.2 Å thick, with its lowest 58% of atoms held and N outermost. In rev-vdW-DF2 it had the lowest surface energy of 12 endings with the film's own formula, of 4 low-index faces that aren't polar, each in its smallest cell. In rev-vdW-DF2's tests of this slab with Cl, CO and an adatom, a finer k-mesh than the energies' moved an energy of adsorption by up to 0.02 eV (0.7%), a wider cell (where the site was the same) by 0.006 eV (0.3%), and more held layers by 0.03 eV (1.1%), where the percentages are of those energies' mean size. Vibrations are taken on a rigid slab, so by the reduced mass the stretch of a bond to one of its N, other than H's, can be a quarter or more too low. The film is taken to be this form of the crystal, though it may grow in another, or be amorphous.", "method": "Plane-wave PAW DFT. rev-vdW-DF2 made the structures and vibrations, from starts that learned potentials proposed, and r²SCAN+rVV10, optB88-vdW and RPBE are single points on those structures. optB88-vdW is close kin to rev-vdW-DF2, so their agreement shows little, and RPBE has no dispersion, so it binds large fragments too weakly. A star marks what is adsorbed. Each fragment is alone in its cell on a clean face, where a film that grows is crowded and rough. Energies are electronic, with no zero-point energy unless they say so. The slab is Ta48N48, with its lowest 56 atoms held, in a cell of 1.12 nm² by 27.5 Å, with a dipole correction. Its k-mesh is 2×2 shifted for structures and 3×3 shifted for energies, which are extrapolated from a Gaussian smearing of 0.2 eV. Each energy had a search for lower electronic states. rev-vdW-DF2's also tested for a magnet, and the other methods have spin only where it found one. Free molecules and solids were relaxed in rev-vdW-DF2 too, in cells and meshes of their own, and each method has one cutoff for them and the slab. Atoms count as bonded within 1.22 times the sum of their covalent radii plus 0.1 Å, and hollows of different stacking aren't told apart. Wavenumbers are with the slab held still, so by the reduced mass the stretch of a bond to one of its atoms is too low, by up to about half where that atom is much the lighter.", "search": "The learned potential PET-MAD relaxed 112 starts, which were made by docking it at random sites. It then tried 96 changes to the lowest. Another learned potential relaxed 144 more starts. DFT relaxed 5 of the proposed structures.", "known_errors": ["Against 9 binding energies of H, O and small molecules on Ru, Rh and Ir, derived from measurements, the mean absolute error was 0.33 eV (29% of the mean size) in rev-vdW-DF2, 0.49 (43%) in r²SCAN+rVV10, 0.33 (29%) in optB88-vdW and 0.29 (25%) in RPBE. In rev-vdW-DF2, all of them were too strong. RPBE's error is mostly that of NH₃ and two alkanes, which it binds too weakly or not at all. In rev-vdW-DF2, 7 differences between them of over 0.2 eV (0.61 on average) were 25% off, and 100% had the right sign. So rev-vdW-DF2 missed our pass mark (0.2 eV and 25%, with differences under 50% off and 85% right in sign). Trends between faces are barely tested. No measured case had a halogen, a precursor or a large ligand, or was on Mo or a compound.", "In all 26 whole reactions that were checked against tabulated enthalpies (of metal halides, carbonyls and RuO₄), all four methods put the way from the gaseous precursor to the film too far uphill, by a mean 1.6 to 1.9 eV a molecule (47% to 57% of the mean size). Their spread doesn't show this error, and how it's shared among the steps is unknown.", "A random 75 early fragments were searched again, about three times as hard and from another seed. In rev-vdW-DF2 that found a state over 0.1 eV lower (3% of a mean formation energy) in 6 of them, by at most 0.8 eV. The larger ones among them had had about 50 to 65 starts on PET-MAD, where later ones have 112."], "first_starts_that_became_something_else_on_PET-MAD": {"Ta([CH]1[CH][N]2[CH][CH][CH]12)*": 2, "TaH(cyclo[CCHCHCHCH])N*": 2, "Ta(cyclo[CCHCHCHCH])N* + H*": 1, "Ta(cyclo[CH(CH)CHCHCHN])*": 1}, "formation_energy_eV": {"reaction": "Ta(solid) + 5 CH4(g) + NH3(g) → TaCpN* + 9 H2(g)", "rev-vdW-DF2": 2.52, "r²SCAN+rVV10": 3.11, "optB88-vdW": 2.38, "RPBE": 4.44, "range": "2.06 eV, 66% of their mean size (0.73 eV without RPBE)", "signs": "agree"}, "in_rev-vdW-DF2": {"bonded": "Ta to 2 N and 4 Ta; C to 1 Ta; N to 2 Ta", "bonds_to_the_slab_Å": {"Ta1–N(s)": [2.06, 2.11], "Ta1–Ta(s)": [2.73, 3.06, 3.25, 3.31], "C4–Ta(s)": [2.76], "N12–Ta(s)": [2.02, 2.11]}, "own_bonds_Å": {"Ta1–C2": 2.39, "Ta1–C4": 2.38, "C2–C4": 1.45, "Ta1–C6": 2.44, "C4–C6": 1.44, "Ta1–C8": 2.43, "C6–C8": 1.42, "Ta1–C10": 2.43, "C2–C10": 1.42, "C8–C10": 1.43, "Ta1–N12": 2.07}, "bader_charge_e": -0.26, "bader_charges_e": {"Ta1": 1.77, "C2": -0.16, "C4": -0.28, "C6": -0.16, "C8": -0.14, "C10": -0.15, "N12": -1.45}, "work_function_eV": {"clean": 4.28, "with_it": 3.68}, "d_band_centre_of_the_bonded_atoms_when_clean_eV": 0.92, "largest_move_of_a_slab_atom_Å": 0.16, "wavenumbers_cm-1": "50 62 76 114 141 160 272 292 316 327 505 581 592 642 758 777 799 808 822 865 875 956 983 1031 1048 1085 1221 1302 1346 1389 1403 2967 3131 3136 3146 3154", "poses_and_their_eV_above_it_on_the_structures_mesh": [["Ta to 2 N and 4 Ta; C to 1 Ta; N to 2 Ta", 0.0], ["Ta to 2 N and 4 Ta; N to 2 Ta", 0.23], ["Ta to 1 N and 3 Ta; C to 1 Ta; N to 2 Ta", 0.32]], "structure_Å": "Ta1 0.00 0.00 1.03; C2 1.18 -1.01 2.84; H3 1.35 -2.08 2.84; C4 2.05 -0.04 2.22; H5 3.10 -0.24 1.93; C6 1.49 1.27 2.49; H7 1.93 2.21 2.19; C8 0.27 1.08 3.18; H9 -0.42 1.87 3.47; C10 0.10 -0.32 3.44; H11 -0.74 -0.77 3.96; N12 -1.68 1.10 0.53; Ta(s) -1.47 0.02 -1.27; Ta(s) 0.53 -2.59 -0.87; Ta(s) 0.51 2.67 -0.87; N(s) 0.58 0.62 -0.90; Ta(s) 2.67 -0.02 -0.48; N(s) -0.99 -1.58 0.16; Ta(s) -2.60 2.61 -0.47"}, "run_times": ["a search for a fragment's poses with the learned potential PET-MAD (108 atoms): 510 s on 16 vCPUs (AMD EPYC).", "relaxations with a learned potential, and not DFT (108 atoms): 31 s on one shared H100.", "rev-vdW-DF2 relaxation of a slab, 6 runs (96 to 108 atoms): 72 to 2,621 s each on 16 vCPUs (AMD EPYC, Intel Xeon).", "rev-vdW-DF2 single point on a slab, with a search for lower electronic states, 3 runs (96 to 108 atoms): 88 to 889 s each on 16 vCPUs (AMD EPYC, Intel Xeon).", "r²SCAN+rVV10 single point on a slab, with a search for lower electronic states, 2 runs (96 to 108 atoms): 280 to 510 s each on 16 vCPUs (AMD EPYC).", "optB88-vdW single point on a slab, with a search for lower electronic states, 2 runs (96 to 108 atoms): 127 to 131 s each on 16 vCPUs (AMD EPYC, Intel Xeon).", "RPBE single point on a slab, with a search for lower electronic states, 2 runs (96 to 108 atoms): 103 to 266 s each on 16 vCPUs (Intel Xeon).", "rev-vdW-DF2 force constants of an adsorbate by finite differences in the DFT code, 2 runs (108 atoms): 1,203 to 1,845 s each on 16 vCPUs (AMD EPYC, Intel Xeon)."]}